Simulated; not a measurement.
{"formula": "Pd2Au3In3", "space_group": "P-62m", "property": "band gap", "method": {"name": "HSE06, without phonons or spin–orbit coupling", "program": "dft", "known_error": "In our tests HSE06 closed several narrow gaps, of up to 0.3 eV, and an optical one of 0.75 eV. A zero can also be false where the real crystal has a lower symmetry."}, "structure": {"cell": {"a": 7.228, "c": 3.259}, "sites": [["Pd", "2c", "1/3", "2/3", 0], ["Au", "3f", 0.2258, 0, 0], ["In", "3g", 0.6037, 0, 0.5]], "relaxed_in": "r²SCAN", "starting_structure": "a calculated one from the Alexandria database"}, "values": {"band_gap_eV": 0.0, "band_gap_with_spin_orbit_eV": null}, "ground_state": {"method": "r²SCAN", "program": "dft", "energy_above_hull_meV_per_atom": 14, "band_gap_eV": 0.0, "band_gap_with_spin_orbit_eV": 0.0, "magnetic_order": "none"}, "notes_on_the_results": {"notes": ["HSE06 with spin–orbit coupling wasn't run, since so plain a metal would have no gap with it either."]}, "run_times": {"this_property": ["HSE06 single point with band energies (8 atoms, 128 k-points, bands at 5 k-points): 52 s on 16 vCPUs (AMD EPYC)."]}}